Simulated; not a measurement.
{"material": "amorphous SiO₂/largely crystalline HfO₂ with an oxide layer of 50% Dy and 50% Ga", "family": "dipole layers between amorphous silica and largely crystalline hafnia", "design": {"dopant": "Ga", "codopant": "Dy", "share": 50}, "added_cations_1e14_per_cm2": {"Dy": 3.63, "Ga": 3.63}, "method": "Learned potentials made this structure. NEP89 quenched the two films, and PET-MAD relaxed them, and then, with every mass set to 25 u, melted the middle of the stack at 5000 K, held it at 3200 K for 4.5 ps, cooled it to 1400 K in 9 ps and then to 100 K, and relaxed it. r²SCAN in our DFT code at 500 eV (PAW, Γ point, dipole correction) then relaxed it for up to 12 steps, towards 0.12 eV/Å. Atoms tagged 0 stayed where the potentials put them, and those tagged 2 moved as one body. The undoped stacks' and crystalline oxides' values were calculated beforehand in our DFT code, with the same PAW files. A threshold shift is the vacuum step of a blank, which is the same stack with a layer of HfO₂, less this stack's. The learned potential is poor for open 4f shells, so it melted Y in place of Dy, and only the DFT relaxation tells the two apart. There Dy is trivalent, with its 4f electrons held in the core, so their levels are left out of the gap.", "check_against_measurements": "This method missed its check: for six elements, differences between mean shifts were 0.32 V off, where 0.25 was allowed and predicting no change gives 0.44. That supports a large change's direction, and not its size. The other quantities are unchecked. Measured with Dy alone, in other stacks: about −0.25 V from a 1 nm cap, of which an unknown share reached the interface (Van Elshocht et al., Journal of Vacuum Science and Technology B 27, 209, 2009). No measured shift was compared for Ga.", "limits": "There is no silicon channel, gate metal or fixed charge, and the layer was put at the interface by hand. The potentials have no explicit long-range electrostatics. PET-MAD's energies favour large dipoles more than r²SCAN's do, so it probably exaggerates differences between layers. The slab's free faces can set its gap. The melt's height is fixed by an assumed volume for each oxide, which the added thickness mostly repeats.", "note": "This is one small glass. Its step scatters from glass to glass by 0.6 to 1.2 V, depending on the layer, so only the mean of many is a prediction. A state's shares are as our DFT code divides it among the atoms, and another division would give other shares.", "caution": "Some of these results are doubtful; see the notes after them.", "zero_of_the_shifts": "The blank only adds HfO₂ to HfO₂, which should shift nothing, yet its vacuum step lies 0.26 ± 0.05 V from that of the stack with no layer, for an unknown cause. So the zero of these shifts is unsure by about that much, and those from the blank were mostly more negative than the measured ones. This layer's mean shift is negative from the blank and positive from the stack with no layer, so the calculation doesn't show which way it moves a threshold.", "threshold_shift_of_all_cells_V": {"mean": -0.204, "standard_error": 0.069, "cells": 127, "mean_from_the_stack_with_no_layer": 0.061}, "r2SCAN": {"vacuum_step_hafnia_less_silica_eV": -0.948, "slab_gap_eV": 4.258, "highest_filled_state_shares": {"Si": 0.01, "O": 0.95, "Hf": 0.03, "Dy": 0.01, "Ga": 0.01}, "lowest_empty_state_shares": {"Si": 0.06, "O": 0.55, "Hf": 0.25, "Dy": 0.04, "Ga": 0.1}, "threshold_shift_V": -0.457, "largest_force_left_eV_per_angstrom": 0.097, "dopants": {"Dy": {"effective_coordination_number": 4.66, "oxygen_bond_angstrom": 2.223, "share_of_its_oxygens_on_Si": 0.35, "share_of_its_oxygens_on_Hf": 0.6}, "Ga": {"effective_coordination_number": 4.16, "oxygen_bond_angstrom": 1.889, "share_of_its_oxygens_on_Si": 0.38, "share_of_its_oxygens_on_Hf": 0.62}}, "Si_O_Si_bridges": 42, "oxygens_on_one_Si": 12, "O_O_bonds": 0}, "structure_from_the_learned_potentials": {"cell_angstrom": [10.5, 10.5, 29.0], "elements": "Si O Si O O Si Si O Si O O O O Si O Si O O O O Si O Si O O Si Si Si O O O O Si O O Si O O O Si O O O Si O Si O O O O O O O Si Si O O O O O O O Si Si Si O Si O O Si O O O Hf O O O Hf Hf O Hf O O O O O O O O O O Hf O O O Hf O O O Hf O O O O O Hf O O O Hf O Hf O Hf Hf O Hf O O O O O Hf Hf O Hf Hf O O O Hf O Hf Hf O O Hf O O O Hf O Hf Hf Dy Dy O Dy Ga O Ga Ga O Dy O O O O O O O O Ga O", "tags": "00001100011011111111101000011110101011010100110101001100111000000000110012211121221212212221111111212211222122122122121112221111221221122122211111111111111111111111", "positions_angstrom": [[4.75, 7.036, 8.698], [2.42, 5.132, 5.952], [0.911, 1.338, 6.217], [9.968, 1.146, 5.448], [6.877, 10.496, 15.81], [7.199, 5.512, 9.36], [4.015, 5.354, 6.329], [6.361, 6.863, 8.908], [9.177, 10.267, 5.881], [10.392, 8.104, 10.092], [5.273, 9.154, 14.469], [8.077, 5.046, 8.05], [1.262, 4.34, 12.861], [3.605, 0.956, 10.448], [6.172, 4.27, 9.897], [0.423, 8.466, 11.592], [2.775, 4.619, 10.723], [10.081, 7.62, 12.668], [4.337, 0.724, 9.032], [2.18, 8.845, 9.288], [1.615, 4.689, 9.524], [4.184, 5.686, 7.938], [3.115, 8.604, 10.583], [8.884, 2.545, 8.162], [4.571, 6.675, 5.541], [6.017, 2.934, 6.304], [1.333, 4.062, 6.545], [5.303, 0.122, 15.298], [2.052, 8.091, 11.738], [6.351, 3.291, 12.252], [3.771, 9.971, 11.182], [9.097, 10.41, 7.521], [10.485, 3.783, 11.928], [2.568, 8.235, 5.56], [3.441, 3.502, 13.341], [8.727, 3.839, 7.189], [0.398, 10.056, 11.897], [6.669, 1.589, 10.027], [7.56, 3.459, 6.1], [10.195, 7.933, 14.284], [10.188, 4.301, 6.552], [5.145, 1.366, 14.289], [1.618, 2.688, 5.711], [0.97, 7.788, 8.913], [1.42, 6.244, 9.082], [0.511, 0.947, 11.086], [4.386, 8.223, 7.637], [0.111, 2.164, 12.046], [6.209, 0.022, 7.556], [9.869, 0.804, 9.946], [0.701, 8.116, 7.378], [10.209, 9.089, 5.36], [0.292, 4.179, 10.355], [2.823, 4.752, 12.384], [6.171, 10.5, 5.926], [0.667, 1.459, 7.816], [8.015, 5.934, 10.643], [3.412, 6.102, 12.954], [4.171, 7.448, 10.171], [5.818, 1.536, 5.465], [7.659, 10.104, 5.35], [1.819, 3.884, 8.067], [4.148, 8.184, 6.015], [5.887, 1.155, 8.666], [1.2, 8.951, 6.074], [4.926, 4.071, 5.912], [9.696, 1.158, 8.406], [5.078, 9.391, 5.425], [9.199, 4.282, 12.666], [5.917, 2.893, 10.75], [1.77, 10.483, 6.086], [5.759, 2.565, 7.875], [3.892, 9.134, 18.631], [4.355, 2.499, 23.225], [0.354, 9.503, 21.637], [9.521, 0.903, 19.242], [1.476, 4.19, 15.862], [5.527, 9.683, 19.613], [7.021, 7.749, 22.122], [1.494, 9.709, 17.688], [4.357, 5.998, 23.224], [3.212, 0.75, 23.647], [7.071, 2.456, 17.985], [5.654, 7.748, 23.595], [3.864, 6.312, 18.548], [0.357, 6.001, 21.637], [5.605, 9.502, 21.638], [1.406, 4.312, 19.963], [0.402, 4.249, 23.592], [8.131, 2.499, 21.834], [8.133, 6.0, 21.832], [6.926, 5.683, 15.797], [6.859, 9.627, 18.191], [1.131, 8.665, 14.512], [6.966, 4.239, 19.976], [5.48, 5.762, 19.539], [10.117, 6.549, 15.11], [1.519, 0.648, 20.0], [8.461, 4.25, 23.645], [0.114, 6.175, 19.529], [5.602, 2.501, 21.638], [3.213, 7.75, 23.646], [1.571, 1.366, 14.695], [1.482, 7.757, 19.809], [0.352, 2.498, 21.634], [9.606, 2.498, 23.221], [3.21, 4.25, 23.65], [7.14, 7.587, 16.55], [5.652, 4.248, 23.594], [9.609, 9.498, 23.225], [6.753, 0.818, 20.069], [9.606, 5.998, 23.222], [0.405, 0.75, 23.594], [10.343, 5.203, 16.484], [1.77, 4.25, 22.121], [2.883, 9.5, 21.835], [3.106, 0.738, 18.063], [5.605, 5.999, 21.637], [4.214, 2.511, 17.823], [9.177, 6.261, 18.006], [3.183, 7.399, 16.054], [8.463, 0.751, 23.649], [4.357, 9.5, 23.224], [7.02, 0.75, 22.123], [8.454, 4.488, 16.198], [0.179, 9.612, 19.395], [8.057, 7.965, 18.337], [5.965, 4.511, 14.548], [2.88, 2.5, 21.836], [2.884, 5.998, 21.835], [5.529, 2.482, 19.44], [5.653, 0.751, 23.596], [1.769, 0.749, 22.12], [2.666, 7.774, 17.863], [6.54, 7.663, 19.865], [8.132, 9.5, 21.841], [1.772, 7.75, 22.12], [4.29, 0.847, 19.692], [8.463, 7.747, 23.648], [0.404, 7.751, 23.593], [7.019, 4.25, 22.12], [9.722, 3.937, 18.614], [8.092, 0.729, 17.618], [0.346, 2.422, 19.492], [0.337, 10.499, 15.751], [2.834, 4.215, 18.157], [9.464, 7.916, 19.881], [7.424, 5.354, 12.571], [5.236, 3.046, 13.768], [6.42, 5.309, 17.763], [1.884, 3.067, 14.489], [7.91, 4.105, 18.202], [9.374, 9.369, 17.72], [3.277, 7.972, 14.097], [7.21, 6.915, 14.131], [4.122, 0.153, 16.408], [9.375, 1.355, 16.372], [1.231, 6.058, 17.811], [4.397, 2.27, 11.014], [9.078, 9.032, 14.741], [1.641, 2.247, 18.006], [4.357, 4.133, 19.814], [7.195, 8.68, 15.019], [2.007, 1.238, 10.49]]}, "structure_after_r2SCAN": {"cell_angstrom": [10.5, 10.5, 29.0], "elements": "Si O Si O O Si Si O Si O O O O Si O Si O O O O Si O Si O O Si Si Si O O O O Si O O Si O O O Si O O O Si O Si O O O O O O O Si Si O O O O O O O Si Si Si O Si O O Si O O O Hf O O O Hf Hf O Hf O O O O O O O O O O Hf O O O Hf O O O Hf O O O O O Hf O O O Hf O Hf O Hf Hf O Hf O O O O O Hf Hf O Hf Hf O O O Hf O Hf Hf O O Hf O O O Hf O Hf Hf Dy Dy O Dy Ga O Ga Ga O Dy O O O O O O O O Ga O", "tags": "00001100011011111111101000011110101011010100110101001100111000000000110012211121221212212221111111212211222122122122121112221111221221122122211111111111111111111111", "positions_angstrom": [[4.75, 7.036, 8.698], [2.42, 5.132, 5.952], [0.911, 1.338, 6.217], [9.968, 1.146, 5.448], [7.097, 10.393, 15.722], [7.22, 5.53, 9.353], [4.015, 5.354, 6.329], [6.361, 6.863, 8.908], [9.177, 10.267, 5.881], [10.398, 8.116, 10.083], [5.5, 9.066, 14.358], [8.077, 5.046, 8.05], [1.419, 4.259, 12.832], [3.626, 0.961, 10.456], [6.211, 4.285, 9.92], [0.465, 8.446, 11.58], [2.863, 4.604, 10.67], [10.182, 7.549, 12.65], [4.341, 0.728, 9.03], [2.187, 8.854, 9.266], [1.663, 4.69, 9.52], [4.184, 5.686, 7.938], [3.126, 8.614, 10.556], [8.884, 2.545, 8.162], [4.571, 6.675, 5.541], [6.017, 2.934, 6.304], [1.333, 4.062, 6.545], [5.535, 0.024, 15.19], [2.085, 8.062, 11.696], [6.488, 3.238, 12.218], [3.794, 9.969, 11.168], [9.097, 10.41, 7.521], [10.59, 3.77, 11.944], [2.568, 8.235, 5.56], [3.63, 3.47, 13.292], [8.727, 3.839, 7.189], [0.428, 10.034, 11.89], [6.708, 1.578, 9.999], [7.56, 3.459, 6.1], [10.396, 7.818, 14.26], [10.188, 4.301, 6.552], [5.354, 1.289, 14.204], [1.618, 2.688, 5.711], [0.97, 7.788, 8.913], [1.438, 6.247, 9.083], [0.527, 0.935, 11.094], [4.386, 8.223, 7.637], [0.13, 2.148, 12.06], [6.209, 0.022, 7.556], [9.886, 0.809, 9.946], [0.701, 8.116, 7.378], [10.209, 9.089, 5.36], [0.365, 4.164, 10.369], [2.959, 4.697, 12.336], [6.171, 10.5, 5.926], [0.667, 1.459, 7.816], [8.088, 5.968, 10.591], [3.552, 6.06, 12.873], [4.181, 7.457, 10.159], [5.818, 1.536, 5.465], [7.659, 10.104, 5.35], [1.819, 3.884, 8.067], [4.148, 8.184, 6.015], [5.887, 1.155, 8.666], [1.2, 8.951, 6.074], [4.926, 4.071, 5.912], [9.696, 1.158, 8.406], [5.078, 9.391, 5.425], [9.333, 4.337, 12.684], [5.976, 2.878, 10.737], [1.77, 10.483, 6.086], [5.759, 2.565, 7.875], [4.238, 9.016, 18.526], [4.723, 2.374, 23.114], [0.723, 9.378, 21.526], [9.875, 0.784, 19.142], [1.772, 4.053, 15.794], [5.874, 9.556, 19.512], [7.389, 7.624, 22.011], [1.82, 9.569, 17.6], [4.726, 5.873, 23.113], [3.58, 0.625, 23.536], [7.412, 2.354, 17.892], [6.022, 7.623, 23.484], [4.182, 6.196, 18.462], [0.725, 5.876, 21.526], [5.974, 9.377, 21.528], [1.76, 4.184, 19.844], [0.77, 4.124, 23.481], [8.499, 2.374, 21.722], [8.502, 5.875, 21.721], [7.223, 5.57, 15.722], [7.191, 9.496, 18.08], [1.345, 8.538, 14.449], [7.319, 4.132, 19.867], [5.806, 5.65, 19.436], [10.366, 6.427, 15.071], [1.881, 0.524, 19.887], [8.83, 4.124, 23.534], [0.458, 6.058, 19.438], [5.971, 2.376, 21.527], [3.581, 7.625, 23.535], [1.822, 1.217, 14.553], [1.833, 7.635, 19.709], [0.72, 2.373, 21.523], [9.975, 2.373, 23.11], [3.579, 4.125, 23.538], [7.446, 7.464, 16.479], [6.021, 4.123, 23.483], [9.978, 9.373, 23.114], [7.122, 0.69, 19.944], [9.974, 5.873, 23.111], [0.773, 0.625, 23.483], [10.637, 5.055, 16.418], [2.138, 4.125, 22.01], [3.251, 9.375, 21.724], [3.433, 0.611, 17.994], [5.974, 5.874, 21.526], [4.555, 2.373, 17.725], [9.465, 6.093, 17.958], [3.478, 7.274, 15.955], [8.832, 0.626, 23.538], [4.725, 9.375, 23.112], [7.388, 0.624, 22.012], [8.747, 4.362, 16.104], [0.525, 9.49, 19.3], [8.4, 7.849, 18.242], [6.128, 4.457, 14.534], [3.248, 2.375, 21.725], [3.252, 5.873, 21.724], [5.873, 2.361, 19.334], [6.021, 0.626, 23.485], [2.138, 0.624, 22.009], [2.998, 7.653, 17.777], [6.892, 7.539, 19.762], [8.5, 9.375, 21.73], [2.14, 7.624, 22.01], [4.652, 0.722, 19.598], [8.831, 7.622, 23.537], [0.772, 7.626, 23.482], [7.387, 4.124, 22.01], [10.07, 3.778, 18.474], [8.409, 0.613, 17.557], [0.698, 2.305, 19.382], [0.631, 10.368, 15.702], [3.176, 4.093, 18.046], [9.815, 7.796, 19.783], [7.523, 5.32, 12.498], [5.424, 2.986, 13.752], [6.726, 5.191, 17.669], [2.117, 2.923, 14.424], [8.247, 4.009, 18.095], [9.716, 9.248, 17.633], [3.49, 7.921, 14.026], [7.433, 6.834, 14.063], [4.338, 0.031, 16.284], [9.648, 1.226, 16.271], [1.54, 5.944, 17.708], [4.454, 2.265, 11.005], [9.313, 8.926, 14.748], [1.974, 2.116, 17.889], [4.701, 4.011, 19.698], [7.422, 8.588, 14.962], [2.029, 1.242, 10.505]]}, "notes_on_the_results": {"known_limit": "Where our DFT code holds a lanthanide's 4f shell in the core, it uses pslibrary's PAW files with an added f projector. That projector was set by agreement with VASP, so a repeat in VASP isn't wholly independent. "}, "run_times": ["melt and quench of 2 cells with the learned potential PET-MAD, 64 runs (164 atoms): 2,379 to 7,115 s each on 4 vCPUs (AMD EPYC, Intel Xeon).", "r²SCAN relaxation in our DFT code, 128 runs (164 atoms): 133 to 1,207 s each on 16 vCPUs (AMD EPYC, Intel Xeon).", "HSE06 single point in our DFT code, 4 runs (164 atoms): 446 to 975 s each on 16 vCPUs (AMD EPYC, Intel Xeon)."]}